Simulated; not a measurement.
{"material": "amorphous Mo₆₀Ni₂₁P₁₉", "family": "amorphous metals", "design": {"base": "Mo", "second": "Ni", "second_percent": 21, "third": "P", "third_percent": 19, "fourth": null, "fourth_percent": 0}, "nominal_atomic_percent": {"Mo": 60.0, "Ni": 21.0, "P": 19.0}, "method": "One cell of this glass, which learned potentials quenched from the melt and DFT then relaxed. One cell's values scatter about the glass's. So fast a quench leaves more disorder than a real glass has, and the composition may really crystallise or unmix. VASP then calculated the cells in r²SCAN at one k-point, without spin. A cell counts as relaxed if no force is over 0.15 eV/Å. For the moduli, our DFT code relaxed the atoms of this cell further, to a tolerance of 0.01 eV/Å, in r²SCAN at one k-point, at VASP's volume and with spin treated as in VASP. No atom moved by more than 0.02 Å. Our DFT code then relaxed the atoms again under each of six strains, at ±1%. A cell gives no moduli if an atom then moves by over 0.15 Å. One k-point is coarse for a metal, so a finer mesh could move the moduli either way. The moduli are Voigt's averages, an upper bound. Neighbours are counted within the mean of their solid-angle shells (but within 0.4 Å of the sum of their covalent radii for a pair of B or P with B, Si, P or Ge), and their means are over the atoms. The mean bond length averages each kind of bond's median. The formation energy is from the elements' crystals and molecules, whose runs had their own cutoff and k-meshes, with no correction.", "check_against_measurements": {"summary": "Against measurements on amorphous metals, this method's mean error, and its root-mean-square error in a change, were: density 3% high and 9% (31 cases); Young's modulus 9% low and 17% (58 cases, and 2 with no value). Over amorphous materials of all sorts, they were 1% high and 2% for 50 bond lengths, and 1% high and 13% for 53 coordination numbers. No formation energy or thermal conductivity was compared. Magnetisations were compared almost only for alloys rich in Fe, Co and Ni. The spins start parallel, so a dilute alloy can keep a moment here and really be no ferromagnet, as Co₄₅Y₅₅ did, with 0.12 T. Moduli for which DFT relaxed the atoms under strain, as here, weren't compared with measurements. In those that were, a learned potential proposed how the atoms shift, which relaxes them less fully, and so gives stiffer values. So this record's method is probably further below measured moduli, on average, than that comparison shows.", "properties": {"density": {"bar": "missed, with an error in a change of 9%, against a bar of 5.5% and 80% for predicting no change", "least_change_taken_as_resolved": "10%"}, "Young's modulus": {"bar": "unchecked", "least_change_taken_as_resolved": "22%"}}}, "atoms_in_the_cell": {"Mo": 61, "Ni": 21, "P": 20}, "density_g_per_cm3": 8.988, "youngs_modulus_gpa": 175.799, "mean_coordination": 12.255, "mean_bond_length_angstrom": 2.72, "formation_energy_ev_per_atom": -0.139, "bulk_modulus_gpa": 235.972, "shear_modulus_gpa": 63.888, "failures": [], "structure_from_the_learned_potential": {"cubic_cell_side_angstrom": 11.26, "positions_angstrom": {"Mo": [[8.017, 2.689, 7.648], [4.145, 2.306, 2.317], [2.853, 5.133, 8.824], [8.318, 1.112, 1.85], [5.654, 5.758, 10.663], [0.23, 7.78, 6.18], [5.689, 8.723, 10.514], [1.263, 7.792, 9.064], [6.75, 3.12, 1.405], [0.5, 0.953, 9.313], [5.676, 3.785, 3.957], [2.685, 7.162, 4.692], [7.987, 9.438, 8.553], [10.042, 10.065, 2.025], [8.044, 9.911, 0.274], [10.058, 3.983, 6.194], [9.148, 0.442, 8.593], [4.878, 7.413, 1.669], [5.807, 1.633, 8.752], [2.471, 6.33, 2.032], [3.344, 0.647, 9.174], [5.753, 4.49, 8.263], [0.015, 3.533, 3.901], [11.186, 1.731, 1.391], [8.488, 10.842, 4.233], [10.394, 9.261, 10.287], [5.466, 9.894, 7.839], [5.476, 0.767, 0.502], [1.643, 3.155, 10.087], [3.585, 9.803, 0.584], [9.718, 3.078, 10.562], [0.318, 10.112, 7.727], [4.451, 5.232, 6.113], [6.19, 1.153, 3.742], [0.905, 5.75, 10.966], [5.036, 7.904, 6.074], [0.008, 5.288, 8.347], [7.252, 0.316, 6.471], [0.491, 8.148, 3.298], [2.729, 9.337, 7.009], [0.12, 10.541, 4.769], [1.713, 1.383, 3.543], [9.396, 6.401, 4.177], [4.471, 7.228, 8.456], [1.012, 8.264, 0.654], [7.677, 8.315, 3.004], [9.888, 7.716, 8.258], [7.336, 4.903, 6.066], [2.063, 3.646, 1.505], [6.237, 10.127, 2.031], [1.604, 4.966, 6.161], [7.703, 8.176, 5.939], [2.02, 0.513, 6.434], [3.534, 2.941, 7.598], [8.319, 2.474, 4.639], [10.374, 1.166, 6.336], [3.931, 11.168, 2.945], [6.92, 7.033, 8.093], [9.68, 7.513, 1.214], [4.382, 3.063, 10.627], [2.54, 1.035, 0.504]], "Ni": [[2.941, 4.136, 3.919], [5.889, 2.629, 6.234], [3.885, 1.938, 4.966], [9.472, 9.919, 6.475], [9.202, 3.797, 2.102], [4.501, 10.634, 5.42], [8.494, 5.087, 8.686], [6.368, 6.471, 4.246], [1.687, 10.103, 10.042], [4.634, 4.737, 1.705], [3.273, 7.26, 10.804], [11.211, 5.726, 2.249], [0.992, 2.831, 7.494], [1.401, 10.454, 2.284], [8.218, 7.502, 10.233], [2.401, 9.762, 4.515], [7.707, 1.518, 10.581], [9.793, 0.422, 11.073], [4.743, 8.707, 3.744], [8.15, 5.121, 11.238], [6.971, 5.707, 2.003]], "P": [[11.043, 4.041, 0.995], [4.551, 0.861, 6.885], [4.39, 5.854, 3.637], [9.719, 8.787, 4.411], [2.805, 8.737, 2.574], [6.609, 10.949, 9.816], [7.905, 4.616, 3.632], [7.004, 3.563, 10.144], [6.353, 9.857, 4.704], [3.586, 9.311, 9.411], [0.546, 5.917, 4.307], [10.256, 1.205, 3.591], [1.819, 2.744, 5.48], [0.498, 10.862, 0.363], [2.476, 6.931, 7.095], [9.882, 6.107, 10.243], [10.353, 2.831, 8.348], [3.308, 5.122, 11.25], [7.162, 7.498, 0.8], [9.291, 6.2, 6.614]]}}, "structure_relaxed_by_dft": {"cubic_cell_side_angstrom": 11.249, "positions_angstrom": {"Mo": [[8.0, 2.633, 7.743], [4.156, 2.336, 2.286], [2.879, 5.158, 8.822], [8.347, 1.14, 1.845], [5.694, 5.834, 10.649], [0.264, 7.698, 6.13], [5.648, 8.643, 10.505], [1.332, 7.784, 9.003], [6.77, 3.162, 1.37], [0.537, 0.915, 9.218], [5.668, 3.786, 3.949], [2.738, 7.185, 4.668], [7.934, 9.444, 8.595], [9.968, 10.028, 2.045], [7.964, 9.99, 0.192], [10.073, 3.897, 6.21], [9.157, 0.398, 8.584], [4.842, 7.443, 1.75], [5.735, 1.649, 8.759], [2.499, 6.31, 2.029], [3.255, 0.619, 9.181], [5.747, 4.494, 8.278], [0.043, 3.564, 3.888], [11.17, 1.733, 1.357], [8.506, 10.865, 4.249], [10.336, 9.166, 10.304], [5.416, 9.915, 7.812], [5.458, 0.742, 0.516], [1.42, 3.203, 10.051], [3.545, 9.824, 0.588], [9.541, 2.895, 10.654], [0.287, 10.018, 7.743], [4.477, 5.22, 6.117], [6.251, 1.14, 3.673], [0.964, 5.852, 10.919], [5.065, 8.005, 6.019], [11.246, 5.264, 8.343], [7.25, 0.324, 6.466], [0.482, 8.141, 3.31], [2.693, 9.35, 6.947], [0.099, 10.553, 4.759], [1.74, 1.44, 3.513], [9.44, 6.353, 4.174], [4.491, 7.185, 8.442], [1.048, 8.291, 0.682], [7.687, 8.272, 3.136], [9.846, 7.732, 8.254], [7.414, 4.829, 6.069], [2.059, 3.644, 1.469], [6.289, 10.136, 2.076], [1.606, 4.964, 6.212], [7.67, 8.042, 5.986], [2.038, 0.544, 6.428], [3.494, 2.993, 7.572], [8.321, 2.491, 4.709], [10.393, 1.1, 6.362], [3.876, 11.162, 2.924], [6.929, 6.955, 8.085], [9.663, 7.503, 1.242], [4.329, 3.049, 10.578], [2.502, 1.082, 0.429]], "Ni": [[2.886, 4.14, 3.873], [5.892, 2.655, 6.229], [3.937, 1.914, 4.897], [9.4, 9.829, 6.501], [9.268, 3.708, 2.076], [4.508, 10.654, 5.388], [8.531, 5.086, 8.734], [6.397, 6.413, 4.298], [1.654, 10.075, 10.062], [4.655, 4.732, 1.662], [3.293, 7.287, 10.831], [11.205, 5.699, 2.175], [0.939, 2.77, 7.438], [1.351, 10.504, 2.311], [8.124, 7.484, 10.27], [2.386, 9.787, 4.491], [7.639, 1.41, 10.561], [9.775, 0.357, 11.045], [4.72, 8.809, 3.713], [8.186, 5.09, 0.012], [6.92, 5.765, 1.979]], "P": [[11.033, 4.06, 0.838], [4.524, 0.893, 6.869], [4.41, 5.814, 3.634], [9.731, 8.752, 4.493], [2.777, 8.741, 2.566], [6.41, 10.9, 9.816], [7.925, 4.59, 3.525], [6.996, 3.546, 10.143], [6.38, 9.827, 4.725], [3.543, 9.27, 9.388], [0.723, 5.88, 4.181], [10.269, 1.248, 3.6], [1.914, 2.783, 5.463], [0.458, 10.825, 0.374], [2.535, 6.934, 7.037], [9.902, 6.255, 10.263], [10.351, 2.9, 8.462], [3.343, 5.15, 11.227], [7.142, 7.627, 0.902], [9.411, 6.15, 6.59]]}}, "run_times": ["tight r²SCAN relaxation in our DFT code, 6 runs (98 to 102 atoms): 28 to 68 s each on 16 vCPUs (AMD EPYC, Intel Xeon).", "r²SCAN relaxations in our DFT code at a strain of each sign, 20 runs (98 to 102 atoms): 65 to 259 s each on 16 vCPUs (AMD EPYC, Intel Xeon)."]}